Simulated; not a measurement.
{"material": "amorphous SiO₂/largely crystalline HfO₂ with an oxide layer of 75% Zr and 25% Ta", "family": "dipole layers between amorphous silica and largely crystalline hafnia", "design": {"dopant": "Zr", "codopant": "Ta", "share": 25}, "added_cations_1e14_per_cm2": {"Ta": 1.81, "Zr": 5.44}, "method": "Learned potentials made this structure. NEP89 quenched the two films, and PET-MAD relaxed them, and then, with every mass set to 25 u, melted the middle of the stack at 5000 K, held it at 3200 K for 4.5 ps, cooled it to 1400 K in 9 ps and then to 100 K, and relaxed it. r²SCAN at 500 eV (PAW, Γ point, dipole correction) then relaxed it for up to 12 steps, towards 0.12 eV/Å. Atoms tagged 0 stayed where the potentials put them, and those tagged 2 moved as one body. The undoped stacks' and crystalline oxides' values were calculated beforehand in the DFT code, with the same PAW files. A threshold shift is the vacuum step of a blank, which is the same stack with a layer of HfO₂, less this stack's.", "check_against_measurements": "This method missed its check: for six elements, differences between mean shifts were 0.32 V off, where 0.25 was allowed and predicting no change gives 0.44. That supports a large change's direction, and not its size. The other quantities are unchecked. No measured shift was compared for Zr.", "limits": "There is no silicon channel, gate metal or fixed charge, and the layer was put at the interface by hand. The potentials have no explicit long-range electrostatics. PET-MAD's energies favour large dipoles more than r²SCAN's do, so it probably exaggerates differences between layers. The slab's free faces can set its gap. The melt's height is fixed by an assumed volume for each oxide, which the added thickness mostly repeats.", "note": "This is one small glass. Its step scatters from glass to glass by 0.6 to 1.2 V, depending on the layer, so only the mean of many is a prediction. A state's shares are as the DFT code divides it among the atoms, and another division would give other shares.", "zero_of_the_shifts": "The blank only adds HfO₂ to HfO₂, which should shift nothing, yet its vacuum step lies 0.26 ± 0.05 V from that of the stack with no layer, for an unknown cause. So the zero of these shifts is unsure by about that much, and those from the blank were mostly more negative than the measured ones. This layer's mean shift is negative from the blank and positive from the stack with no layer, so the calculation doesn't show which way it moves a threshold.", "threshold_shift_of_all_cells_V": {"mean": -0.126, "standard_error": 0.059, "cells": 127, "mean_from_the_stack_with_no_layer": 0.139}, "r2SCAN": {"vacuum_step_hafnia_less_silica_eV": -2.059, "slab_gap_eV": 4.025, "highest_filled_state_shares": {"O": 0.95, "Si": 0.02, "Hf": 0.01, "Zr": 0.01, "Ta": 0.0}, "lowest_empty_state_shares": {"O": 0.38, "Si": 0.01, "Hf": 0.3, "Zr": 0.11, "Ta": 0.2}, "threshold_shift_V": 0.415, "largest_force_left_eV_per_angstrom": 0.054, "dopants": {"Ta": {"effective_coordination_number": 4.7, "oxygen_bond_angstrom": 1.919, "share_of_its_oxygens_on_Si": 0.0, "share_of_its_oxygens_on_Hf": 0.8}, "Zr": {"effective_coordination_number": 5.16, "oxygen_bond_angstrom": 2.065, "share_of_its_oxygens_on_Si": 0.46, "share_of_its_oxygens_on_Hf": 0.5}}, "Si_O_Si_bridges": 40, "oxygens_on_one_Si": 16, "O_O_bonds": 0}, "structure_from_the_learned_potentials": {"cell_angstrom": [10.5, 10.5, 29.0], "elements": "O Si Si O O Si Si O O Si O O Si O O O O O Si O O O O O O O O O Si O O Si O O O Si Si O O O Si O O O Si O O Si O O Si Si Si O Si O O O O Si O O Si Si Si O Si Si O O O O O O Hf O Hf Hf O O O O Hf Hf O Hf O O O O O O Hf Hf O O Hf Hf O O Hf O O Hf Hf O O O O Hf Hf O O Hf O O Hf O O O O O Hf O O Hf O Hf O Hf O O O O Hf O O O Hf O O O O Hf O Zr Zr O Ta O Zr O O Zr O O O Zr O O O O O O O O O Zr Ta", "tags": "0111010000010110100011110101010100000000111101111010001110010101110110011122112221212211122212112211221222211112112111221212121112222212112211211111111111111111111111111", "positions_angstrom": [[0.079, 10.281, 7.558], [9.847, 2.639, 10.229], [6.928, 6.69, 12.279], [0.655, 3.446, 9.648], [1.404, 2.57, 7.354], [6.991, 3.544, 8.995], [5.028, 10.358, 6.922], [2.867, 2.865, 5.244], [10.083, 4.404, 7.578], [9.795, 4.608, 5.966], [2.537, 8.238, 8.326], [8.455, 3.294, 9.675], [1.362, 2.436, 5.733], [6.461, 10.449, 14.53], [5.317, 1.08, 11.935], [9.0, 10.304, 5.399], [0.986, 9.15, 10.042], [5.268, 10.115, 8.502], [1.043, 3.939, 8.154], [8.203, 4.44, 5.615], [8.783, 9.21, 9.352], [7.942, 7.216, 11.086], [7.446, 5.604, 13.371], [1.097, 9.2, 13.603], [4.459, 1.349, 6.619], [7.107, 8.336, 16.438], [0.972, 0.906, 5.342], [6.682, 9.538, 10.779], [0.024, 10.211, 5.921], [6.364, 8.001, 13.039], [4.045, 9.175, 6.389], [5.242, 2.614, 11.461], [6.815, 3.069, 7.398], [0.403, 8.743, 5.399], [2.076, 5.134, 7.759], [9.358, 0.05, 8.61], [3.682, 5.298, 7.981], [0.218, 3.483, 5.206], [10.279, 6.094, 5.516], [7.656, 1.917, 5.28], [5.578, 6.064, 9.845], [2.361, 7.535, 11.924], [7.056, 3.298, 15.341], [3.692, 3.137, 11.428], [0.621, 7.326, 6.14], [4.098, 5.466, 9.523], [2.072, 9.704, 16.41], [5.38, 9.162, 9.794], [4.185, 9.39, 10.852], [2.228, 7.192, 5.929], [7.492, 9.717, 15.604], [4.264, 2.882, 6.09], [7.805, 0.562, 6.144], [8.265, 0.832, 7.689], [2.746, 4.013, 12.426], [5.91, 2.806, 9.975], [6.664, 5.153, 9.05], [6.435, 10.212, 6.14], [4.238, 3.925, 7.348], [1.218, 6.461, 11.552], [4.31, 6.599, 7.228], [0.884, 6.594, 9.96], [3.308, 7.849, 6.938], [0.668, 1.94, 12.84], [1.089, 7.89, 9.017], [9.832, 1.096, 9.732], [7.058, 3.302, 5.827], [8.2, 8.814, 10.824], [5.732, 5.954, 11.45], [5.545, 3.432, 5.211], [0.199, 7.421, 7.724], [8.94, 9.474, 15.016], [9.403, 7.259, 20.063], [4.163, 7.884, 15.393], [4.211, 3.814, 22.268], [0.329, 3.816, 23.743], [5.639, 8.933, 19.64], [9.857, 8.292, 13.636], [5.626, 5.569, 21.786], [3.097, 5.564, 21.98], [2.771, 0.312, 23.791], [9.775, 0.129, 20.131], [6.875, 2.063, 23.369], [0.715, 5.673, 19.662], [8.348, 5.564, 21.981], [6.876, 9.062, 23.369], [8.182, 5.398, 17.429], [1.986, 10.193, 19.164], [1.662, 7.16, 15.13], [8.02, 7.312, 23.792], [5.58, 3.817, 23.741], [5.624, 2.066, 21.783], [5.784, 1.695, 15.954], [1.626, 9.061, 23.37], [1.845, 4.254, 16.131], [9.69, 4.184, 19.916], [1.625, 5.562, 23.371], [4.212, 7.314, 22.27], [6.538, 7.029, 18.751], [10.448, 6.735, 12.512], [1.625, 2.063, 23.369], [0.33, 0.316, 23.742], [2.036, 4.533, 18.839], [9.463, 3.814, 22.269], [9.462, 7.315, 22.269], [0.329, 7.318, 23.745], [0.375, 2.067, 21.785], [9.879, 4.146, 15.637], [7.59, 1.817, 19.1], [5.328, 5.547, 19.623], [3.272, 3.732, 17.449], [3.098, 9.063, 21.981], [1.546, 7.5, 19.846], [8.552, 7.438, 18.286], [8.021, 0.312, 23.791], [2.194, 1.948, 17.249], [8.767, 0.331, 18.394], [4.298, 0.451, 15.889], [2.77, 7.31, 23.793], [3.097, 2.065, 21.98], [4.46, 5.507, 17.78], [8.347, 9.064, 21.981], [3.354, 0.213, 17.626], [2.771, 3.813, 23.794], [9.679, 2.095, 17.52], [9.461, 0.314, 22.268], [4.82, 0.334, 19.989], [5.705, 2.223, 19.72], [4.594, 8.999, 17.942], [4.211, 0.314, 22.268], [5.579, 0.318, 23.741], [0.376, 5.568, 21.786], [8.348, 2.065, 21.979], [5.579, 7.317, 23.744], [0.539, 5.849, 16.011], [0.376, 9.067, 21.785], [9.967, 9.068, 18.086], [4.369, 3.746, 20.093], [6.876, 5.562, 23.37], [5.626, 9.067, 21.786], [4.491, 7.318, 20.217], [6.781, 4.111, 19.417], [8.021, 3.812, 23.793], [8.517, 3.668, 18.488], [4.842, 2.044, 17.874], [0.561, 2.507, 16.017], [8.062, 5.121, 15.299], [10.023, 2.604, 11.856], [2.575, 8.796, 14.885], [0.124, 1.554, 14.353], [2.206, 9.51, 11.613], [9.424, 6.722, 15.119], [10.496, 6.347, 17.843], [5.475, 9.818, 12.772], [1.753, 4.955, 11.627], [3.618, 4.9, 13.456], [5.97, 3.379, 12.682], [5.352, 7.24, 16.774], [9.002, 9.309, 12.119], [7.528, 9.314, 19.029], [1.789, 3.042, 13.317], [5.637, 7.624, 9.375], [7.41, 0.454, 16.73], [1.422, 0.798, 12.014], [3.593, 9.636, 13.411], [6.103, 5.842, 15.551], [4.472, 3.284, 15.656], [5.346, 4.438, 14.21], [0.625, 9.131, 19.702]]}, "structure_after_r2SCAN": {"cell_angstrom": [10.5, 10.5, 29.0], "elements": "O Si Si O O Si Si O O Si O O Si O O O O O Si O O O O O O O O O Si O O Si O O O Si Si O O O Si O O O Si O O Si O O Si Si Si O Si O O O O Si O O Si Si Si O Si Si O O O O O O Hf O Hf Hf O O O O Hf Hf O Hf O O O O O O Hf Hf O O Hf Hf O O Hf O O Hf Hf O O O O Hf Hf O O Hf O O Hf O O O O O Hf O O Hf O Hf O Hf O O O O Hf O O O Hf O O O O Hf O Zr Zr O Ta O Zr O O Zr O O O Zr O O O O O O O O O Zr Ta", "tags": "0111010000010110100011110101010100000000111101111010001110010101110110011122112221212211122212112211221222211112112111221212121112222212112211211111111111111111111111111", "positions_angstrom": [[0.079, 10.281, 7.558], [9.855, 2.649, 10.218], [7.024, 6.739, 12.183], [0.67, 3.443, 9.648], [1.404, 2.57, 7.354], [7.018, 3.572, 8.97], [5.028, 10.358, 6.922], [2.867, 2.865, 5.244], [10.083, 4.404, 7.578], [9.795, 4.608, 5.966], [2.537, 8.238, 8.326], [8.467, 3.311, 9.67], [1.362, 2.436, 5.733], [6.606, 10.587, 14.369], [5.382, 1.118, 11.844], [9.0, 10.304, 5.399], [0.989, 9.195, 10.008], [5.268, 10.115, 8.502], [1.043, 3.939, 8.154], [8.203, 4.44, 5.615], [8.823, 9.184, 9.303], [8.03, 7.23, 10.992], [7.568, 5.637, 13.231], [1.209, 9.393, 13.47], [4.459, 1.349, 6.619], [7.277, 8.543, 16.263], [0.972, 0.906, 5.342], [6.747, 9.551, 10.724], [0.024, 10.211, 5.921], [6.454, 8.033, 12.963], [4.045, 9.175, 6.389], [5.277, 2.659, 11.431], [6.815, 3.069, 7.398], [0.403, 8.743, 5.399], [2.076, 5.134, 7.759], [9.358, 0.05, 8.61], [3.682, 5.298, 7.981], [0.218, 3.483, 5.206], [10.279, 6.094, 5.516], [7.656, 1.917, 5.28], [5.61, 6.07, 9.802], [2.416, 7.625, 11.86], [7.223, 3.474, 15.244], [3.728, 3.185, 11.442], [0.621, 7.326, 6.14], [4.127, 5.468, 9.519], [2.199, 9.958, 16.298], [5.432, 9.153, 9.762], [4.261, 9.383, 10.831], [2.228, 7.192, 5.929], [7.654, 9.93, 15.454], [4.264, 2.882, 6.09], [7.805, 0.562, 6.144], [8.265, 0.832, 7.689], [2.801, 4.098, 12.416], [5.913, 2.877, 9.948], [6.705, 5.182, 9.005], [6.435, 10.212, 6.14], [4.238, 3.925, 7.348], [1.271, 6.534, 11.542], [4.31, 6.599, 7.228], [0.865, 6.64, 9.971], [3.308, 7.849, 6.938], [0.741, 2.006, 12.773], [1.084, 7.913, 9.005], [9.809, 1.096, 9.748], [7.058, 3.302, 5.827], [8.263, 8.829, 10.778], [5.797, 5.985, 11.413], [5.545, 3.432, 5.211], [0.199, 7.421, 7.724], [9.125, 9.709, 14.918], [9.61, 7.525, 19.84], [4.264, 8.074, 15.242], [4.428, 4.064, 22.043], [0.546, 4.067, 23.518], [5.855, 9.177, 19.419], [9.996, 8.432, 13.601], [5.843, 5.819, 21.56], [3.314, 5.814, 21.755], [2.988, 0.563, 23.566], [9.971, 0.362, 19.907], [7.092, 2.314, 23.144], [0.919, 5.917, 19.462], [8.565, 5.815, 21.756], [7.092, 9.313, 23.144], [8.396, 5.557, 17.261], [2.183, 10.428, 19.0], [1.734, 7.426, 15.012], [8.237, 7.563, 23.567], [5.797, 4.067, 23.515], [5.841, 2.317, 21.558], [5.933, 1.884, 15.735], [1.843, 9.312, 23.145], [2.033, 4.49, 15.995], [9.894, 4.414, 19.734], [1.842, 5.813, 23.146], [4.429, 7.565, 22.045], [6.753, 7.243, 18.531], [10.536, 6.807, 12.549], [1.842, 2.314, 23.144], [0.547, 0.567, 23.517], [2.24, 4.78, 18.674], [9.68, 4.064, 22.044], [9.679, 7.566, 22.044], [0.546, 7.569, 23.52], [0.592, 2.318, 21.56], [10.084, 4.331, 15.369], [7.805, 2.017, 18.922], [5.551, 5.779, 19.408], [3.463, 3.952, 17.291], [3.315, 9.313, 21.756], [1.758, 7.735, 19.639], [8.759, 7.66, 18.043], [8.238, 0.563, 23.566], [2.393, 2.185, 17.092], [8.98, 0.558, 18.166], [4.41, 0.664, 15.68], [2.987, 7.561, 23.568], [3.314, 2.316, 21.754], [4.646, 5.747, 17.592], [8.564, 9.315, 21.755], [3.544, 0.45, 17.46], [2.988, 4.064, 23.569], [9.896, 2.326, 17.32], [9.678, 0.565, 22.042], [5.014, 0.567, 19.785], [5.918, 2.457, 19.499], [4.803, 9.247, 17.736], [4.428, 0.565, 22.043], [5.796, 0.569, 23.516], [0.594, 5.819, 21.561], [8.565, 2.316, 21.754], [5.796, 7.568, 23.519], [0.691, 6.034, 15.835], [0.593, 9.318, 21.56], [10.177, 9.294, 17.855], [4.574, 3.981, 19.859], [7.093, 5.813, 23.145], [5.843, 9.318, 21.561], [4.719, 7.559, 19.996], [6.99, 4.319, 19.24], [8.238, 4.063, 23.568], [8.728, 3.856, 18.322], [5.057, 2.236, 17.667], [0.784, 2.711, 15.798], [8.223, 5.252, 15.154], [10.045, 2.65, 11.846], [2.692, 9.041, 14.778], [0.23, 1.585, 14.277], [2.266, 9.608, 11.515], [9.505, 6.939, 15.08], [10.687, 6.553, 17.658], [5.569, 9.874, 12.685], [1.796, 5.019, 11.611], [3.683, 5.031, 13.392], [6.026, 3.396, 12.663], [5.515, 7.454, 16.583], [9.055, 9.335, 12.07], [7.743, 9.535, 18.804], [1.833, 3.135, 13.331], [5.686, 7.624, 9.334], [7.549, 0.676, 16.556], [1.544, 0.95, 11.884], [3.674, 9.823, 13.287], [6.272, 6.04, 15.396], [4.634, 3.503, 15.505], [5.466, 4.655, 14.055], [0.812, 9.351, 19.483]]}, "run_times": ["melt and quench of 2 cells with the learned potential PET-MAD, 64 runs (169 atoms): 3,575 to 5,745 s each on 4 vCPUs (AMD EPYC).", "r²SCAN relaxation, 128 runs (169 atoms): 101 to 1,097 s each on 16 vCPUs (AMD EPYC, Intel Xeon).", "HSE06 single point, 4 runs (169 atoms): 649 to 826 s each on 16 vCPUs (AMD EPYC, Intel Xeon)."]}